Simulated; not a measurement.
{"formula": "Be3N2", "space_group": "P6_3/mmc", "property": "electric field gradients and quadrupole couplings", "method": {"name": "r²SCAN", "program": "dft", "known_error": "In our tests on 74 crystals, 83 quadrupole couplings of various elements lay typically 10% from the measured ones, and within 25% four times in five, though small ones can be far off."}, "notes": ["The gradients are for atoms at rest. Vzz is the tensor's principal value of largest size. A coupling is the size of eQVzz/h, for the isotope's tabulated quadrupole moment Q (Stone, IAEA, INDC(NDS)-0833, 2021). A site's number counts its element's sites in the structure's order.", "The remaining notes are on the crystal's structure and ground state.", "A real form can lie above another if it is made at high pressure or temperature. DFT can also misrank two forms, as r²SCAN puts rutile above anatase, and hcp Co above bcc.", "The gap in r²SCAN is typically 20 to 30% too narrow, by our tests."], "caution": "The crystal's structure or ground state is in some doubt; see the notes after the results.", "structure": {"cell": {"a": 2.836, "c": 9.727}, "sites": [["Be", "2b", 0, 0, 0.25], ["Be", "4f", "1/3", "2/3", 0.0782], ["N", "2a", 0, 0, 0], ["N", "2c", "1/3", "2/3", 0.25]], "relaxed_in": "r²SCAN", "starting_structure": "a calculated one from the Materials Project"}, "values": {"sites": {"Be1": {"Vzz_1e21_V_per_m2": 1.34, "asymmetry": 0.0, "isotope": "9Be", "quadrupole_coupling_size_MHz": 1.71, "highest_NQR_line_MHz": 0.856}, "Be2": {"Vzz_1e21_V_per_m2": -0.32, "asymmetry": 0.0, "isotope": "9Be", "quadrupole_coupling_size_MHz": 0.41, "highest_NQR_line_MHz": 0.205}, "N1": {"Vzz_1e21_V_per_m2": -1.13, "asymmetry": 0.0, "Vzz_axis": "along c", "isotope": "14N", "quadrupole_coupling_size_MHz": 0.561, "highest_NQR_line_MHz": 0.421}, "N2": {"Vzz_1e21_V_per_m2": 2.55, "asymmetry": 0.0, "Vzz_axis": "along c (towards a neighbouring Be)", "isotope": "14N", "quadrupole_coupling_size_MHz": 1.26, "highest_NQR_line_MHz": 0.945}}}, "ground_state": {"method": "r²SCAN", "program": "dft", "energy_above_hull_meV_per_atom": 31, "magnetic_order": "none"}, "notes_on_the_results": {"notes": ["By Löwdin's projections, N1's p orbital along the axis of Vzz holds 1.47 electrons, and the two across it 1.42 each on average; N2's p orbital along the axis of Vzz holds 1.42 electrons, and the two across it 1.50 each on average. These counts move charge from anions to cations, so they compare only between sites with like neighbours, and to about 0.03 electron. In our tests an imbalance of under 0.2 electron followed the gradient poorly.", "The remaining notes are on the crystal's structure and ground state.", "The crystal lies 31 meV per atom above another structure of this formula, a measured one (COD 7222775) in space group Ia-3."]}, "run_times": {"this_property": ["r²SCAN single point with electric field gradients (10 atoms, 676 k-points): 4 s on 4 vCPUs (AMD EPYC).", "r²SCAN single point (10 atoms, 676 k-points): 4 s on 4 vCPUs (AMD EPYC).", "Together these used 32 vCPU-seconds."]}}